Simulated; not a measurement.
{"formula": "La2IrO6", "space_group": "P2_1/c", "property": "magnetic ordering temperature, exchange couplings and magnons", "method": {"name": "r²SCAN fit to collinear orders' energies, with a classical Monte Carlo", "program": "The DFT code and UppASD 6.0.2", "known_error": "On insulators in our tests, it came within a quarter of the measured ordering temperature for 8 of 17, and was mostly too high."}, "notes": ["The couplings are from the energies of collinear orders, with the relaxed crystal held. 18 runs were made, in cells of up to 36 atoms. The k-meshes have 36 to 72 points.", "The magnons are from linear spin-wave theory without anisotropy.", "The Curie–Weiss temperature is much rougher than an ordering temperature, and can have the wrong sign where couplings compete.", "A coupling's neighbours are the number of such pairs that an atom of its first site has, on average.", "With the same couplings, quantum spins S would have mean-field and Curie–Weiss temperatures (S + 1)/S times as large as these classical ones.", "The values leave out spin–orbit coupling.", "The remaining notes are on the crystal's structure and ground state.", "With spin–orbit coupling a gap in r²SCAN is usually too narrow, so it needn't be nearer the real one than the gap without.", "The magnetic orders were compared without spin–orbit coupling, which is strong on Ir, and can change which is lowest.", "r²SCAN can choose the wrong magnetic order, or give one to a crystal that really has none."], "caution": "Some of these results are doubtful; see the notes after them.", "values": {"neel_temperature_K": 46, "mean_field_temperature_K": 65, "curie_weiss_temperature_K": -98, "model_keeps_the_order": true, "magnon_bandwidth_meV": 14, "fastest_magnon_speed_km_per_s": 8.3, "slowest_magnon_speed_km_per_s": 3.7, "mean_spins_with_what_they_induce_μB": {"Ir": 3.0}, "chief_couplings": [{"pair": "Ir–Ir", "distance_Å": 5.48, "neighbours": 2, "spins": "parallel", "J_meV": -0.32}, {"pair": "Ir–Ir", "distance_Å": 5.52, "neighbours": 4, "spins": "opposed", "J_meV": -2.48}, {"pair": "Ir–Ir", "distance_Å": 5.82, "neighbours": 4, "spins": "opposed", "J_meV": -2.79}, {"pair": "Ir–Ir", "distance_Å": 6.3, "neighbours": 2, "spins": "parallel", "J_meV": -1.83}]}, "structure": {"cell": {"a": 5.476, "b": 6.295, "c": 9.063, "beta": 122.34}, "sites": [["La", "4e", 0.2809, 0.0915, 0.7464], ["Ir", "2a", 0, 0, 0], ["O", "4e", 0.1157, 0.0481, 0.238], ["O", "4e", 0.2012, 0.7304, 0.0645], ["O", "4e", 0.3441, 0.1486, 0.0468]], "relaxed_in": "r²SCAN", "starting_structure": "a calculated one from the Alexandria database"}, "ground_state": {"method": "r²SCAN", "program": "dft", "energy_above_hull_meV_per_atom": 0, "magnetic_order": "antiferromagnetic"}, "notes_on_the_results": {"notes": ["They are fitted to E = −Σ J e·e over pairs of unit vectors, so a positive J favours parallel spins. There are 7 couplings, out to 9.1 Å, which take in those of longer bonds. Of the couplings, 3 are too small to tell from none, and taken as none. The fit has no separate term for one bond within that reach, at 8.34 Å, so its coupling is either missing or taken in by others. The fit misses the energies by 0.20 meV per spin, where those energies span 21 meV per spin.", "All of one atom's couplings add up to: Ir +16.8 meV. In such a sum each counts as positive where it favours this order. In the model, parallel spins lie 21 meV per spin above this order, with the structure held.", "In the model this order is stable against every small turn, so no spiral, canting or other order lies lower.", "The remaining notes are on the crystal's structure and ground state.", "Without a U, the gap in r²SCAN of a compound with moments on an open d shell can be several times too narrow."]}, "run_times": {"this_property": ["r²SCAN single point, 18 runs (spin-polarised): from 11 s (18 atoms, 72 k-points) to 33 s (36 atoms, 40 k-points) on 16 vCPUs (AMD EPYC), summing to 5.2 min.", "UppASD, classical Heisenberg Monte Carlo temperature scan with the model's ground state and spin waves (2 spins and 12 couplings per cell, supercells of some thousands of spins): 16 s on 16 vCPUs (Intel Xeon).", "Together these used 87 vCPU-minutes."]}}